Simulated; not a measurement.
{"formula": "Cs2La6N2Te7", "space_group": "C2/m", "property": "relaxed structure and formation energy", "method": {"name": "r²SCAN+rVV10", "program": "dft"}, "notes": ["A learned potential took the relaxation's first steps, and DFT finished it. No distortion of lower symmetry was looked for, except any that an order of spins or orbitals brings, so the crystal may be unstable against one.", "The values with spin–orbit coupling rest on a further run, with no atom moved. All the others leave it out.", "The hull is built from a list of measured and predicted phases of these elements, in the same method. Most of those were relaxed by a learned potential and then loosely by DFT, which in a few left the potential's cell as it was.", "A label such as La1 counts that element's sites, in the structure's order.", "Our list of phases has no other structure of this formula, so none was compared.", "The gap in r²SCAN+rVV10 is typically 20 to 30% too narrow, by our tests.", "With spin–orbit coupling a gap in r²SCAN+rVV10 is usually too narrow, so it needn't be nearer the real one than the gap without."], "values": {"formation_energy_eV_per_atom": -1.809, "energy_above_hull_meV_per_atom": 39, "cohesive_energy_eV_per_atom": 4.99, "band_gap_eV": 1.62, "gap_is_direct": false, "least_direct_gap_eV": 1.7, "density_g_per_cm3": 5.29, "volume_Å3_per_atom": 37.33, "magnetic_order": "none", "formation_energy_with_spin_orbit_eV_per_atom": -1.805, "band_gap_with_spin_orbit_eV": 1.47, "least_direct_gap_with_spin_orbit_eV": 1.56, "dimensions_of_bonding": 3, "is_polar": false, "nearest_neighbours_Å": {"La–N": 2.27, "La–Te": 3.2, "Cs–Te": 3.93}, "neighbours": {"Cs": "8 Te at 3.93 to 4.63 Å and 2 Cs at 4.47 Å", "La1 and La2": "1 N at 2.27 Å and 5 Te at 3.20 to 3.39 Å [LaNTe₅ octahedron, uneven bonds, angles 79 to 106°]", "La3": "2 N at 2.57 Å (121° apart) and 4 Te (3 at 3.28 and 1 at 3.30 Å) [1 more Te at 4.22 Å]", "N": "4 La (2 at 2.27 and 2 at 2.57 Å, the nearest two 109° apart)", "Te1 and Te3": "4 La at 3.23 to 3.36 Å and 2 Cs at 3.93 to 4.22 Å", "Te2": "5 La (2 at 3.27, 1 at 3.31 and 2 at 3.39 Å) and 1 Cs at 4.63 Å", "Te4": "3 La (2 at 3.20 and 1 at 3.30 Å) and 4 Cs (2 at 3.99 and 2 at 4.15 Å)"}, "shortest_distances_of_other_pairs_Å": {"La–La": 3.7}, "lowest_mixture_of_other_formulas": [{"formula": "La4N2Te3", "space_group": "Pnma", "share_of_atoms": 0.529, "formation_energy_eV_per_atom": -1.927, "structure_is_from": "the Materials Project"}, {"formula": "CsLaTe2", "space_group": "R-3m", "share_of_atoms": 0.471, "formation_energy_eV_per_atom": -1.759, "structure_is_by_analogy": true}], "energy_above_that_mixture_meV_per_atom": 39}, "structure": {"cell": {"a": 24.828, "b": 4.473, "c": 11.769, "beta": 103.79}, "sites": [["Cs", "4i", 0.0655, 0, 0.7008], ["La", "4i", 0.1613, 0, 0.3987], ["La", "4i", 0.2154, 0, 0.1317], ["La", "4i", 0.4119, 0, 0.8622], ["N", "4i", 0.1371, 0, 0.2], ["Te", "2a", 0, 0, 0], ["Te", "4i", 0.2466, 0, 0.662], ["Te", "4i", 0.3384, 0, 0.0595], ["Te", "4i", 0.4299, 0, 0.5935]], "relaxed_in": "r²SCAN+rVV10", "before_relaxation": {"source": "a guess, made by putting other elements into another crystal's structure, and relaxing or resizing it with learned potentials", "space_group": "C2/m", "cell": {"a": 24.988, "b": 4.469, "c": 11.836, "beta": 104.33}, "sites": [["Cs", "4i", 0.0681, 0, 0.7024], ["La", "4i", 0.1613, 0, 0.3979], ["La", "4i", 0.2166, 0, 0.1339], ["La", "4i", 0.4101, 0, 0.864], ["N", "4i", 0.1378, 0, 0.1987], ["Te", "2a", 0, 0, 0], ["Te", "4i", 0.2466, 0, 0.6598], ["Te", "4i", 0.3367, 0, 0.0569], ["Te", "4i", 0.429, 0, 0.5971]]}}, "notes_on_the_results": {"notes": ["Through its 1 N and 5 Te, La1 shares a face with 1 La, edges with 6 La, and corners with 4 La (La–Te–La 121 to 135°). Through its 1 N and 5 Te, La2 shares a face with 1 La, edges with 6 La, and corners with 5 La (La–Te–La 121 to 151°). Through its 2 N and 4 Te, La3 shares edges with 7 La, and corners with 3 La (La–Te–La 151 to 180°). That count leaves out Cs.", "The formation energy is relative to bcc Cs, double hcp La, N₂ molecules and trigonal Te.", "The relaxed crystal is itself among the listed phases, one built by analogy with a form of Cs₂Tb₆N₂Te₇.", "No moments survive from a start with parallel spins.", "The band gap is indirect, from Γ to the zone-boundary point k = (1, 0, 0). At their nearest, the two edges' k-points lie 0.26 Å⁻¹ apart. The least direct gap lies at a point near k = (0.74, 0, −0.04). Here k is in the reciprocal axes of the conventional cell."], "on_the_method": {"known_error": "On compounds with a large volume per atom in our tests, it missed measured formation enthalpies by 0.06 eV per atom and volumes by 1.7% on average. Its competing phases and elements may have used any of our builds. Put on one zero, their energies agreed within 0.13 meV per atom in nine of ten, but about one magnetic run in fifty ended in another state."}}, "run_times": {"relaxation_and_ground_state": ["The learned potential PET-MAD, first guess at the structure, which DFT may not use (17 atoms): 14 s on 4 vCPUs (Intel Xeon).", "r²SCAN+rVV10 single point (17 atoms, 15 k-points, spin-polarised): 17 s on 16 vCPUs (Intel Xeon).", "r²SCAN+rVV10 single point (17 atoms, 15 k-points): 33 s on 4 vCPUs (Intel Xeon).", "r²SCAN+rVV10 relaxation, 2 runs (17 atoms): 24 s (15 k-points, 8 steps) and 25 s (80 k-points, 2 steps) on 16 vCPUs (Intel Xeon).", "r²SCAN+rVV10 single point with band energies, 3 runs (17 atoms, 15 k-points): from 13 s (bands at 10 k-points) to 42 s (bands at 49 k-points) on 16 vCPUs (Intel Xeon), summing to 69 s.", "r²SCAN+rVV10+SOC single point with band energies, 2 runs (17 atoms, 15 k-points): 25 s (bands at 10 k-points) and 67 s (with a search for the band edges over many further k-points) on 16 vCPUs (Intel Xeon).", "Together these used 64 vCPU-minutes."]}}